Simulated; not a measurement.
{"formula": "MnAu3Zn2", "space_group": "P4/mmm", "property": "Bader charges", "method": {"name": "r²SCAN, with Bader's analysis of the density", "program": "our DFT code", "known_error": "In our tests on over 100 crystals, our DFT code's and VASP's mean charges of an element differed by 0.01 e in the median, and by about 0.3 e at most, in perchlorates, where our DFT code's match a calculation with all the electrons."}, "notes": ["Sites are numbered by element in the order of the structure's list, and are given only where an element's atoms differ by 0.05 e or more.", "A Bader charge is not an oxidation state: in a salt it's usually smaller, and in an alloy it also counts how the atoms share the space.", "Our own script averages the atoms' charges, and gives any maximum of the density on a bond between two like atoms of a non-metal or metalloid to those atoms.", "Electrons between the atoms, as in an electride, count as an atom's unless the density has a maximum there.", "The values leave out spin–orbit coupling.", "The remaining notes are on the crystal's structure and ground state.", "r²SCAN can give a metal moments that are too large, or that the real one lacks, and can choose the wrong order."], "structure": {"cell": {"a": 3.181, "c": 9.45}, "sites": [["Mn", "1a", 0, 0, 0], ["Au", "1d", 0.5, 0.5, 0.5], ["Au", "2h", 0.5, 0.5, 0.1733], ["Zn", "2g", 0, 0, 0.3347]], "relaxed_in": "r²SCAN", "starting_structure": "a calculated one from the Alexandria database"}, "values": {"mean_charges_e": {"Mn": 1.01, "Au": -0.74, "Zn": 0.61}, "charges_of_unlike_sites_e": {"Au1": -0.62, "Au2": -0.8}, "mean_basin_volumes_Å3": {"Mn": 11.2, "Au": 20.5, "Zn": 11.4}}, "ground_state": {"method": "r²SCAN", "program": "our DFT code", "energy_above_hull_meV_per_atom": 10, "magnetic_order": "ferromagnetic"}, "run_times": {"this_property": ["Our DFT code, r²SCAN single point with Bader charges (6 atoms, 968 k-points, spin-polarised): 47 s on 4 vCPUs (AMD EPYC)."]}}